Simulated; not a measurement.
{"material": "amorphous Zr₀.₉P₀.₁O₂.₀₅ on Si", "family": "amorphous insulators on silicon, germanium and other cubic channels", "design": {"channel": "Si", "host": "Zr", "guest": "P", "share": 0.1, "nitrogen": 0}, "what": "one periodic stack of amorphous Zr₀.₉P₀.₁O₂.₀₅ and Si(001), with two interfaces", "formula": "Zr33O92P4Si88", "method": "A stack is periodic, with two abrupt interfaces on Si(001), and has no native oxide, interlayer, hydrogen or fixed charge. The insulator has just enough extra anions to take the electrons of the faces' cut bonds. The insulator was melted and quenched between the faces by the learned potential PET-MAD, with every mass set to 25 u, under restraints that keep the channel whole, its back bonds free of anions, the anions apart and the film unpolarised. Then r²SCAN relaxed it for up to about eight steps at one k-point, with the channel's inner planes held, and lined up the two sides by the potentials at their atoms. The insulator's edges are medians over 6 cells of the glass alone, which PET-MAD quenched and r²SCAN relaxed. They are from PBE0 with 1/ε∞ of exact exchange, in one snapshot of PET-MAD's zero-point and 300 K vibrations. The channel's edges are HSE06's at r²SCAN's lattice, with the valence edge raised as spin–orbit coupling raises r²SCAN's. The code is our DFT code, but for the channel's lattice and spin–orbit shift and the glass's ε∞, which are VASP's.", "check_against_measurements": {"summary": "This method failed its check, against internal photoemission from one group on 12 channels and photoemission from seven groups on silicon. Between channels, a change in the insulator's conduction edge over the channel's valence edge was 0.68 eV off (root mean square), where 0.5 was allowed and predicting no change gives 0.70. A change of insulator was 0.69 eV off for electrons, against 0.64, and 0.87 for holes, against 0.92. Without silica, both were about twice as far off as predicting no change. Against internal photoemission, the conduction edges of insulators other than silica lay 0.5 eV too low on silicon, on average, and 0.5 eV too high on germanium. Barriers for holes were 0.7 eV too high on average, and Al₂O₃'s and HfO₂'s on silicon 0.9 to 2.3 eV too high. Nine of the alloy channels weren't compared, SiGe among them. The channel's gap, which the barrier for electrons subtracts, is unchecked, as are the density, the permittivity and the bonds.", "properties": {}}, "caveats": ["The potential feels no long-range field, and it sets where the ions near the interface end up, and so the interface's dipole. Melting eight pairs again in r²SCAN moved their mean barriers by up to 0.7 eV, and the standard errors leave that out.", "A stack has a gap if r²SCAN gives it over 0.3 eV at its one k-point. The others are averaged in, and the mean is unsound if they are the majority.", "By our own rule, a cell is partly crystallised if its cations' strongest Bragg peak is over half a perfect crystal's. Glassy ones have 0.15 to 0.4 of it, and some lie between.", "The hybrid's gaps of these glasses can miss those of real films by about 2 eV either way. Silica's is 9.9 eV against a measured 8.9 (Afanas'ev and Stesmans, 2000)."], "why_null": "On silicon, melts by this potential put the conduction edges of Al₂O₃, AlN and ZrO₂ 0.9 to 1.7 eV below those from internal photoemission, so such melts' barriers are left null where the cations are mostly Al or mostly Zr.", "against_photoemission": "This very pair wasn't compared. In the check's ZrO₂ on Si, the insulator's conduction edge over the channel's valence edge is 0.57 eV below the median of 3 series of measurements (whose values span 1.0 eV), and the barrier for holes is 0.30 eV above the median of 3 series of measurements (whose values span 0.6 eV). This design may miss by another amount.", "this_stack": {"electron_barrier_ev": null, "hole_barrier_ev": null, "r2scan_gap_at_one_k_point_ev": 0.99}, "mean_of_all_stacks": {"electron_barrier_ev": null, "hole_barrier_ev": null, "percent_with_a_gap": 90.0}, "partly_crystallised": false, "strongest_bragg_peak_of_the_cations": 0.289, "mean_atom_of_the_channel_faces": {"bonds_to_insulator_anions": 2.062, "bonds_to_insulator_cations": 0.0, "bonds_along_the_face": 0.0, "share_with_under_four_bonds": 0.0}, "largest_force_left_ev_angstrom": 0.149, "quench_ps": 13.8, "structure_from_learned_potential": {"lattice_angstrom": [[10.88, 0.0, 0.0], [0.0, 10.88, 0.0], [0.0, 0.0, 29.712]], "sites_fractional": [["Si", 0.9781, 0.9721, 0.4497], ["Si", 0.2812, 0.2697, 0.4629], ["Si", 0.9783, 0.4642, 0.4603], ["Si", 0.2659, 0.7675, 0.4568], ["Si", 0.4774, 0.9742, 0.4591], ["Si", 0.7699, 0.2594, 0.4609], ["Si", 0.4822, 0.4858, 0.4639], ["Si", 0.7709, 0.7734, 0.4598], ["Si", 0.1284, 0.367, 0.4153], ["Si", 0.3773, 0.1244, 0.4144], ["Si", 0.1255, 0.867, 0.4083], ["Si", 0.3747, 0.6199, 0.4143], ["Si", 0.6256, 0.3751, 0.417], ["Si", 0.8711, 0.1239, 0.4106], ["Si", 0.6246, 0.8729, 0.4133], ["Si", 0.8739, 0.6183, 0.4165], ["Si", 0.0022, 0.2476, 0.3669], ["Si", 0.2499, 0.0026, 0.3665], ["Si", 0.9961, 0.7412, 0.3664], ["Si", 0.2473, 0.4982, 0.3678], ["Si", 0.5025, 0.2506, 0.3684], ["Si", 0.7454, 0.9992, 0.366], ["Si", 0.4995, 0.7463, 0.3675], ["Si", 0.747, 0.4994, 0.3684], ["Si", 0.125, 0.125, 0.3204], ["Si", 0.375, 0.375, 0.3204], ["Si", 0.125, 0.625, 0.3204], ["Si", 0.375, 0.875, 0.3204], ["Si", 0.625, 0.125, 0.3204], ["Si", 0.875, 0.375, 0.3204], ["Si", 0.625, 0.625, 0.3204], ["Si", 0.875, 0.875, 0.3204], ["Si", 0.0, 0.0, 0.2746], ["Si", 0.25, 0.25, 0.2746], ["Si", 0.0, 0.5, 0.2746], ["Si", 0.25, 0.75, 0.2746], ["Si", 0.5, 0.0, 0.2746], ["Si", 0.75, 0.25, 0.2746], ["Si", 0.5, 0.5, 0.2746], ["Si", 0.75, 0.75, 0.2746], ["Si", 0.125, 0.375, 0.2289], ["Si", 0.375, 0.125, 0.2289], ["Si", 0.125, 0.875, 0.2289], ["Si", 0.375, 0.625, 0.2289], ["Si", 0.625, 0.375, 0.2289], ["Si", 0.875, 0.125, 0.2289], ["Si", 0.625, 0.875, 0.2289], ["Si", 0.875, 0.625, 0.2289], ["Si", 0.0, 0.25, 0.1831], ["Si", 0.25, 0.0, 0.1831], ["Si", 0.0, 0.75, 0.1831], ["Si", 0.25, 0.5, 0.1831], ["Si", 0.5, 0.25, 0.1831], ["Si", 0.75, 0.0, 0.1831], ["Si", 0.5, 0.75, 0.1831], ["Si", 0.75, 0.5, 0.1831], ["Si", 0.125, 0.125, 0.1373], ["Si", 0.375, 0.375, 0.1373], ["Si", 0.125, 0.625, 0.1373], ["Si", 0.375, 0.875, 0.1373], ["Si", 0.625, 0.125, 0.1373], ["Si", 0.875, 0.375, 0.1373], ["Si", 0.625, 0.625, 0.1373], ["Si", 0.875, 0.875, 0.1373], ["Si", 0.0014, 0.0014, 0.0911], ["Si", 0.2496, 0.2525, 0.0879], ["Si", 0.0001, 0.5016, 0.0923], ["Si", 0.2504, 0.7493, 0.0922], ["Si", 0.4981, 0.003, 0.0907], ["Si", 0.7484, 0.2505, 0.0932], ["Si", 0.4986, 0.5021, 0.0909], ["Si", 0.7491, 0.7515, 0.0903], ["Si", 0.1204, 0.3832, 0.0429], ["Si", 0.3799, 0.1291, 0.0416], ["Si", 0.13, 0.877, 0.0468], ["Si", 0.3762, 0.6301, 0.0469], ["Si", 0.6274, 0.3768, 0.0475], ["Si", 0.8732, 0.1281, 0.0469], ["Si", 0.6193, 0.8738, 0.0442], ["Si", 0.8828, 0.6307, 0.0464], ["Si", 0.9666, 0.2782, 0.0016], ["Si", 0.2713, 0.979, 0.0004], ["Si", 0.0228, 0.7415, 0.0], ["Si", 0.1774, 0.5052, 0.98], ["Si", 0.5275, 0.2415, 0.9977], ["Si", 0.7282, 0.0234, 0.0039], ["Si", 0.4753, 0.7668, 0.9985], ["Si", 0.7666, 0.4914, 0.0053], ["Zr", 0.3937, 0.4148, 0.9111], ["Zr", 0.6756, 0.3773, 0.8295], ["O", 0.9895, 0.6424, 0.5856], ["O", 0.5283, 0.5567, 0.5094], ["O", 0.7673, 0.9936, 0.9508], ["O", 0.6984, 0.7507, 0.6138], ["O", 0.6355, 0.1352, 0.9851], ["O", 0.7876, 0.7247, 0.6954], ["O", 0.5224, 0.7281, 0.9473], ["O", 0.6053, 0.3412, 0.5635], ["Zr", 0.1694, 0.7377, 0.6847], ["Zr", 0.4266, 0.8452, 0.9012], ["O", 0.988, 0.7827, 0.6591], ["Zr", 0.1264, 0.9134, 0.8362], ["O", 0.0226, 0.1543, 0.7763], ["O", 0.7551, 0.4453, 0.7295], ["Zr", 0.0466, 0.3315, 0.7966], ["O", 0.9559, 0.8067, 0.957], ["O", 0.8747, 0.362, 0.4754], ["O", 0.4925, 0.0174, 0.896], ["O", 0.1189, 0.3807, 0.6281], ["P", 0.3348, 0.8324, 0.7661], ["O", 0.8237, 0.7335, 0.7853], ["O", 0.3907, 0.3408, 0.8462], ["O", 0.4537, 0.7629, 0.5752], ["O", 0.8317, 0.3379, 0.5865], ["O", 0.205, 0.2784, 0.7444], ["Zr", 0.9743, 0.2674, 0.6226], ["O", 0.7215, 0.1422, 0.7479], ["O", 0.7098, 0.5667, 0.831], ["O", 0.3712, 0.8705, 0.4687], ["Zr", 0.6128, 0.7555, 0.6831], ["O", 0.2323, 0.0737, 0.8527], ["O", 0.3348, 0.8013, 0.716], ["O", 0.7994, 0.057, 0.8667], ["O", 0.5155, 0.2853, 0.9454], ["O", 0.7844, 0.7734, 0.8761], ["Zr", 0.8417, 0.09, 0.7979], ["O", 0.2126, 0.4493, 0.7982], ["O", 0.0949, 0.4572, 0.9378], ["O", 0.5646, 0.4701, 0.8881], ["O", 0.8973, 0.4949, 0.6641], ["Zr", 0.8904, 0.6383, 0.8394], ["O", 0.3016, 0.5608, 0.8822], ["O", 0.0446, 0.5112, 0.5058], ["O", 0.84, 0.2973, 0.8105], ["O", 0.0539, 0.0312, 0.491], ["Zr", 0.2596, 0.3056, 0.5796], ["O", 0.6649, 0.3664, 0.6432], ["O", 0.688, 0.5637, 0.968], ["Zr", 0.7355, 0.1096, 0.6761], ["O", 0.2047, 0.7228, 0.504], ["O", 0.7142, 0.1905, 0.5044], ["O", 0.5804, 0.7177, 0.7476], ["Zr", 0.8591, 0.6608, 0.6308], ["O", 0.3062, 0.7161, 0.7933], ["O", 0.5942, 0.2105, 0.8522], ["O", 0.8595, 0.9785, 0.6995], ["O", 0.2421, 0.2139, 0.5123], ["Zr", 0.5468, 0.0585, 0.7514], ["Zr", 0.6432, 0.7788, 0.8034], ["P", 0.8737, 0.4127, 0.7055], ["O", 0.8479, 0.552, 0.9005], ["O", 0.2974, 0.242, 0.9119], ["P", 0.35, 0.8459, 0.5943], ["O", 0.2315, 0.9304, 0.7764], ["O", 0.1097, 0.9298, 0.702], ["O", 0.0705, 0.7144, 0.7423], ["Zr", 0.66, 0.6185, 0.9043], ["O", 0.408, 0.1746, 0.5784], ["O", 0.3514, 0.075, 0.7078], ["Zr", 0.8782, 0.9054, 0.9077], ["O", 0.6192, 0.1027, 0.6157], ["O", 0.9602, 0.9357, 0.7941], ["O", 0.0118, 0.4962, 0.8391], ["O", 0.1371, 0.6496, 0.9857], ["O", 0.8712, 0.1065, 0.6262], ["O", 0.5427, 0.7486, 0.8623], ["O", 0.8688, 0.3897, 0.9832], ["Zr", 0.5756, 0.4221, 0.7022], ["Zr", 0.1755, 0.0884, 0.7284], ["O", 0.8794, 0.8735, 0.4707], ["O", 0.3214, 0.4808, 0.9696], ["Zr", 0.4416, 0.1193, 0.6477], ["Zr", 0.1385, 0.1483, 0.9091], ["Zr", 0.1968, 0.6063, 0.8346], ["O", 0.523, 0.0234, 0.5079], ["O", 0.6789, 0.959, 0.793], ["Zr", 0.0003, 0.9813, 0.6482], ["O", 0.5994, 0.9656, 0.6944], ["O", 0.2487, 0.7622, 0.6147], ["Zr", 0.6068, 0.6702, 0.5549], ["O", 0.4145, 0.1602, 0.7897], ["O", 0.0515, 0.2727, 0.8641], ["O", 0.0881, 0.1486, 0.6711], ["O", 0.9861, 0.4206, 0.7368], ["O", 0.0018, 0.227, 0.9508], ["O", 0.373, 0.8742, 0.9778], ["O", 0.2645, 0.4785, 0.5633], ["Zr", 0.4011, 0.1537, 0.8598], ["O", 0.5602, 0.5824, 0.6721], ["O", 0.053, 0.7384, 0.8473], ["O", 0.201, 0.0356, 0.9578], ["Zr", 0.2206, 0.3878, 0.6859], ["Zr", 0.5824, 0.1507, 0.5507], ["O", 0.8678, 0.2792, 0.6861], ["Zr", 0.1388, 0.6069, 0.5496], ["Zr", 0.3693, 0.3444, 0.7792], ["O", 0.3322, 0.2836, 0.6452], ["Zr", 0.6819, 0.1547, 0.9077], ["O", 0.7763, 0.3042, 0.9006], ["O", 0.0603, 0.9497, 0.5871], ["O", 0.7172, 0.5332, 0.5865], ["Zr", 0.9491, 0.3927, 0.905], ["O", 0.4534, 0.896, 0.7824], ["O", 0.5557, 0.2071, 0.6957], ["P", 0.7032, 0.3929, 0.5944], ["O", 0.2991, 0.9265, 0.5564], ["O", 0.5596, 0.3843, 0.776], ["O", 0.0322, 0.9907, 0.8875], ["O", 0.2035, 0.5647, 0.6818], ["Zr", 0.156, 0.0418, 0.5433], ["O", 0.7117, 0.7401, 0.509], ["O", 0.4042, 0.9313, 0.6304], ["O", 0.3908, 0.4227, 0.7169], ["Zr", 0.9237, 0.8183, 0.7352], ["O", 0.3847, 0.3745, 0.4774], ["O", 0.2679, 0.8297, 0.8722], ["O", 0.1012, 0.1944, 0.5788]]}, "structure_after_r2scan": {"lattice_angstrom": [[10.88, 0.0, 0.0], [0.0, 10.88, 0.0], [0.0, 0.0, 29.712]], "sites_fractional": [["Si", 0.9795, 0.9728, 0.4494], ["Si", 0.2813, 0.2678, 0.4615], ["Si", 0.9763, 0.4656, 0.458], ["Si", 0.2625, 0.7704, 0.457], ["Si", 0.4749, 0.975, 0.4579], ["Si", 0.7695, 0.2605, 0.4596], ["Si", 0.4821, 0.4825, 0.4603], ["Si", 0.7717, 0.7753, 0.4578], ["Si", 0.1278, 0.367, 0.415], ["Si", 0.3767, 0.1243, 0.4132], ["Si", 0.1241, 0.8675, 0.4077], ["Si", 0.3722, 0.6222, 0.4145], ["Si", 0.6263, 0.3738, 0.4156], ["Si", 0.8719, 0.124, 0.4107], ["Si", 0.6229, 0.8736, 0.4129], ["Si", 0.873, 0.6195, 0.4154], ["Si", 0.002, 0.2475, 0.3664], ["Si", 0.2495, 0.0016, 0.3659], ["Si", 0.9957, 0.7416, 0.3657], ["Si", 0.2473, 0.4983, 0.3676], ["Si", 0.5022, 0.2504, 0.3673], ["Si", 0.7459, 0.9993, 0.3659], ["Si", 0.4984, 0.7462, 0.3672], ["Si", 0.7473, 0.4993, 0.3675], ["Si", 0.125, 0.125, 0.3204], ["Si", 0.375, 0.375, 0.3204], ["Si", 0.125, 0.625, 0.3204], ["Si", 0.375, 0.875, 0.3204], ["Si", 0.625, 0.125, 0.3204], ["Si", 0.875, 0.375, 0.3204], ["Si", 0.625, 0.625, 0.3204], ["Si", 0.875, 0.875, 0.3204], ["Si", 0.0, 0.0, 0.2746], ["Si", 0.25, 0.25, 0.2746], ["Si", 0.0, 0.5, 0.2746], ["Si", 0.25, 0.75, 0.2746], ["Si", 0.5, 0.0, 0.2746], ["Si", 0.75, 0.25, 0.2746], ["Si", 0.5, 0.5, 0.2746], ["Si", 0.75, 0.75, 0.2746], ["Si", 0.125, 0.375, 0.2289], ["Si", 0.375, 0.125, 0.2289], ["Si", 0.125, 0.875, 0.2289], ["Si", 0.375, 0.625, 0.2289], ["Si", 0.625, 0.375, 0.2289], ["Si", 0.875, 0.125, 0.2289], ["Si", 0.625, 0.875, 0.2289], ["Si", 0.875, 0.625, 0.2289], ["Si", 0.0, 0.25, 0.1831], ["Si", 0.25, 0.0, 0.1831], ["Si", 0.0, 0.75, 0.1831], ["Si", 0.25, 0.5, 0.1831], ["Si", 0.5, 0.25, 0.1831], ["Si", 0.75, 0.0, 0.1831], ["Si", 0.5, 0.75, 0.1831], ["Si", 0.75, 0.5, 0.1831], ["Si", 0.125, 0.125, 0.1373], ["Si", 0.375, 0.375, 0.1373], ["Si", 0.125, 0.625, 0.1373], ["Si", 0.375, 0.875, 0.1373], ["Si", 0.625, 0.125, 0.1373], ["Si", 0.875, 0.375, 0.1373], ["Si", 0.625, 0.625, 0.1373], ["Si", 0.875, 0.875, 0.1373], ["Si", 0.0007, 0.001, 0.0912], ["Si", 0.2481, 0.2538, 0.0878], ["Si", 0.9995, 0.5012, 0.0922], ["Si", 0.2553, 0.7461, 0.0924], ["Si", 0.4982, 0.001, 0.0906], ["Si", 0.7478, 0.2508, 0.0921], ["Si", 0.4966, 0.5056, 0.0908], ["Si", 0.7488, 0.7506, 0.0906], ["Si", 0.1164, 0.3824, 0.042], ["Si", 0.3764, 0.1268, 0.0418], ["Si", 0.1298, 0.8735, 0.0484], ["Si", 0.3562, 0.6086, 0.044], ["Si", 0.6245, 0.3789, 0.0463], ["Si", 0.8694, 0.1221, 0.0456], ["Si", 0.6137, 0.8649, 0.0436], ["Si", 0.8805, 0.6288, 0.0462], ["Si", 0.9645, 0.2733, 0.0019], ["Si", 0.2687, 0.9736, 0.0009], ["Si", 0.0225, 0.7409, 0.0013], ["Si", 0.1587, 0.5017, 0.9771], ["Si", 0.5252, 0.2372, 0.9987], ["Si", 0.7218, 0.0149, 0.0045], ["Si", 0.4648, 0.7524, 0.0005], ["Si", 0.7681, 0.4896, 0.0033], ["Zr", 0.3864, 0.4018, 0.9099], ["Zr", 0.6708, 0.3812, 0.8338], ["O", 0.984, 0.6413, 0.5849], ["O", 0.5325, 0.55, 0.506], ["O", 0.7583, 0.9806, 0.9509], ["O", 0.6911, 0.7502, 0.6097], ["O", 0.6271, 0.1255, 0.9851], ["O", 0.7747, 0.7353, 0.691], ["O", 0.5091, 0.7142, 0.9474], ["O", 0.6023, 0.3388, 0.5631], ["Zr", 0.1604, 0.7327, 0.6836], ["Zr", 0.4146, 0.8409, 0.9033], ["O", 0.9817, 0.7808, 0.6569], ["Zr", 0.1191, 0.9064, 0.8352], ["O", 0.0162, 0.1567, 0.7751], ["O", 0.7547, 0.4404, 0.7286], ["Zr", 0.05, 0.3315, 0.7958], ["O", 0.955, 0.811, 0.9592], ["O", 0.8732, 0.3641, 0.4742], ["O", 0.485, 0.0123, 0.8956], ["O", 0.117, 0.3751, 0.6278], ["P", 0.3254, 0.8306, 0.765], ["O", 0.8136, 0.735, 0.7829], ["O", 0.3794, 0.3312, 0.8446], ["O", 0.4447, 0.7438, 0.5708], ["O", 0.829, 0.3357, 0.5863], ["O", 0.2053, 0.2731, 0.7433], ["Zr", 0.9761, 0.259, 0.6192], ["O", 0.7243, 0.1403, 0.7476], ["O", 0.6801, 0.5883, 0.8251], ["O", 0.3627, 0.8784, 0.4697], ["Zr", 0.5972, 0.7633, 0.6759], ["O", 0.2277, 0.065, 0.8509], ["O", 0.3227, 0.7978, 0.7152], ["O", 0.7892, 0.0395, 0.8664], ["O", 0.5087, 0.2814, 0.9465], ["O", 0.7917, 0.7476, 0.8822], ["Zr", 0.8374, 0.0891, 0.7998], ["O", 0.2131, 0.4482, 0.7955], ["O", 0.0677, 0.4663, 0.9342], ["O", 0.5579, 0.4638, 0.8867], ["O", 0.8937, 0.5008, 0.6644], ["Zr", 0.8763, 0.6309, 0.8352], ["O", 0.2991, 0.5521, 0.8789], ["O", 0.0412, 0.516, 0.5036], ["O", 0.8328, 0.2924, 0.8155], ["O", 0.0571, 0.0298, 0.4912], ["Zr", 0.2618, 0.3036, 0.5789], ["O", 0.6612, 0.3671, 0.6427], ["O", 0.7078, 0.5654, 0.9619], ["Zr", 0.7364, 0.1127, 0.675], ["O", 0.1996, 0.7304, 0.5049], ["O", 0.7148, 0.1923, 0.5038], ["O", 0.5685, 0.7214, 0.741], ["Zr", 0.8505, 0.661, 0.6289], ["O", 0.2946, 0.716, 0.7925], ["O", 0.5897, 0.2112, 0.853], ["O", 0.8546, 0.9782, 0.696], ["O", 0.2481, 0.2108, 0.5117], ["Zr", 0.5519, 0.0548, 0.7517], ["Zr", 0.6265, 0.7683, 0.799], ["P", 0.8727, 0.4111, 0.7035], ["O", 0.8077, 0.4988, 0.8809], ["O", 0.2961, 0.2283, 0.9101], ["P", 0.3596, 0.8328, 0.5967], ["O", 0.2241, 0.9304, 0.7749], ["O", 0.1024, 0.9255, 0.7004], ["O", 0.0559, 0.7104, 0.7399], ["Zr", 0.6447, 0.6191, 0.9019], ["O", 0.4099, 0.1676, 0.5795], ["O", 0.3379, 0.0701, 0.7023], ["Zr", 0.8746, 0.8957, 0.9086], ["O", 0.6217, 0.1011, 0.6155], ["O", 0.9547, 0.9361, 0.7914], ["O", 0.0098, 0.4977, 0.8334], ["O", 0.13, 0.6496, 0.9815], ["O", 0.8698, 0.1025, 0.6231], ["O", 0.5358, 0.7569, 0.8628], ["O", 0.8673, 0.3836, 0.9828], ["Zr", 0.574, 0.4275, 0.7014], ["Zr", 0.167, 0.0849, 0.7267], ["O", 0.8798, 0.8747, 0.4702], ["O", 0.2971, 0.4632, 0.9625], ["Zr", 0.4444, 0.1155, 0.648], ["Zr", 0.1361, 0.1377, 0.909], ["Zr", 0.1878, 0.6018, 0.8345], ["O", 0.5243, 0.0235, 0.5065], ["O", 0.6742, 0.9536, 0.7915], ["Zr", 0.9969, 0.9761, 0.6453], ["O", 0.5962, 0.9719, 0.6933], ["O", 0.2514, 0.7587, 0.617], ["Zr", 0.6057, 0.6642, 0.551], ["O", 0.4152, 0.1559, 0.7867], ["O", 0.053, 0.2683, 0.8631], ["O", 0.0816, 0.1438, 0.669], ["O", 0.9854, 0.4135, 0.7347], ["O", 0.0092, 0.2236, 0.9513], ["O", 0.3689, 0.8667, 0.9788], ["O", 0.257, 0.4758, 0.5618], ["Zr", 0.3962, 0.145, 0.857], ["O", 0.5567, 0.5831, 0.6685], ["O", 0.0384, 0.735, 0.8458], ["O", 0.2015, 0.0238, 0.956], ["Zr", 0.2196, 0.3846, 0.6854], ["Zr", 0.5846, 0.1477, 0.5499], ["O", 0.8667, 0.28, 0.682], ["Zr", 0.1332, 0.6078, 0.5483], ["Zr", 0.3712, 0.3416, 0.7779], ["O", 0.3331, 0.2828, 0.6444], ["Zr", 0.6686, 0.1349, 0.909], ["O", 0.7768, 0.2708, 0.9092], ["O", 0.0646, 0.9476, 0.5851], ["O", 0.7151, 0.5307, 0.5852], ["Zr", 0.937, 0.3727, 0.903], ["O", 0.4462, 0.8916, 0.7806], ["O", 0.5532, 0.2067, 0.6953], ["P", 0.7007, 0.3907, 0.5938], ["O", 0.3107, 0.9312, 0.5647], ["O", 0.558, 0.3889, 0.7773], ["O", 0.0254, 0.9862, 0.8859], ["O", 0.1999, 0.5608, 0.681], ["Zr", 0.1658, 0.0366, 0.5418], ["O", 0.7118, 0.7397, 0.5069], ["O", 0.4383, 0.8957, 0.6336], ["O", 0.3904, 0.4215, 0.7154], ["Zr", 0.9134, 0.8196, 0.7331], ["O", 0.3856, 0.3721, 0.4753], ["O", 0.2582, 0.8207, 0.8719], ["O", 0.1073, 0.1893, 0.5771]]}, "definitions": "The barrier for holes is the channel's valence edge less the insulator's, and that for electrons is the insulator's conduction edge less the channel's. By our own rule, the glass's valence edge passes over one filled level for every 20 anions, which in oxides usually puts it 0.2 to 0.7 eV under the highest, and with nitrogen can put it further. Its conduction edge passes over up to as many empty levels that are spread over fewer than ten atoms.", "run_times": ["r²SCAN and HSE06 on the channel's crystal in our DFT code (8 atoms): 26 s on 16 vCPUs (Intel Xeon).", "melt, quench and vibrations of the glass with PET-MAD, 6 runs (107 atoms): 3,050 to 3,135 s each on 4 vCPUs (AMD EPYC).", "r²SCAN relaxation of the glass in our DFT code, 6 runs (107 atoms): 244 to 1,217 s each on 16 vCPUs (AMD EPYC, Intel Xeon).", "levels of the glass in our DFT code, once with HSE06 and twice with dielectric-dependent PBE0, 6 runs (107 atoms): 232 to 484 s each on 16 vCPUs (AMD EPYC, Intel Xeon).", "melt and quench of the insulator on the channel with PET-MAD, 10 runs (217 atoms): 578 to 1,418 s each on 16 vCPUs (AMD EPYC, Intel Xeon).", "r²SCAN relaxation of the stack in our DFT code, 10 runs (217 atoms): 130 to 360 s each on 16 vCPUs (AMD EPYC, Intel Xeon)."]}